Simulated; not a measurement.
{"property": "adsorption energy", "adsorbate": "N2", "adsorbate_name": "nitrogen", "adsorbate_formula": "N2", "surface": "a free monolayer of WS₂", "series": ["Adsorption of light diatomic gases on a free monolayer of WS₂, changing the molecule", "Adsorption of N2 on layered materials, changing the material"], "definition": "The energy of the slab with one adsorbate, less those of the relaxed clean slab and the free adsorbate, so that a negative one means binding. It has no zero-point, thermal or spin–orbit term.", "method": "Plane-wave PAW DFT, with a dipole correction and Gaussian smearing of 0.01 eV, extrapolated to none. r²SCAN+rVV10 relaxed the slabs at a cutoff of 570 eV with a shifted 2×2 mesh. rev-vdW-DF2, RPBE-D3, HSE06-D3 and ωB97M-V are self-consistent single points on those structures, at 510 eV (570 for ωB97M-V). D3 is the dftd3 library's, with zero damping for RPBE and Becke–Johnson damping for HSE06. The free adsorbate is in a box, at Γ. The DFT code's cutoffs are the middle of a smooth edge, and its single points have its search for lower electronic states. The slab's runs have no spin, and that with the adsorbate was tested for a magnetic state.", "slab": "The sheet has the bulk crystal's lattice, and one atom is held so that it can't drift. Its cell has 32 S and 16 W, and one adsorbate on one side, which is 0.72 per nm².", "search": "The learned potential PET-MAD with D3 proposed poses from 80 starts and 24 further moves. DFT took a few steps in 10 trials, and went on to relax 4. The search was for the whole molecule, and didn't look for its reactions, whose products may lie much lower. Starts were put in contact, so a barrier may lie between the gas and a structure here.", "known_errors": "Against 9 measured energies of hydrocarbons, N₂ and CO on graphite or graphene, r²SCAN+rVV10 passed our check. It missed them by 0.01 eV on average (3% of their mean), and changes between like cases by 0.02 eV (7%). The other methods' errors in the energies were 6% in rev-vdW-DF2 and 6% in RPBE-D3. No other layered crystal was checked, so this case counts as unchecked. In 76 adsorptions of molecules on silicon and, less often, its oxide and nitride, mostly weak ones, the mean differences from our values corrected to CCSD(T) were 8% (0.05 eV) for r²SCAN+rVV10, 10% for rev-vdW-DF2, 12% for ωB97M-V, 15% for RPBE-D3 and 17% for HSE06-D3. In 70 random cases, two searches that were at least as thorough as this one differed by over 0.05 eV in five (by up to 1.2 eV, or about 50%), and in a sixth only one of them found a minimum with the molecule whole. So a lower structure is missed in a few per cent or more. In 25 cases, 1.3 to 2 times the area moved the energy by 0.02 eV on average (1%), and 0.19 at most. In 27 cases on nine crystalline faces, a slab half as thick again moved it by 0.01 eV on average (1%) and 0.08 at most, but on rutile TiO₂(110) the thickness moved it by up to 0.3 eV (12%).", "adsorption_energy_eV": {"r²SCAN+rVV10": -0.09, "rev-vdW-DF2": -0.09, "RPBE-D3": -0.12, "HSE06-D3": -0.15, "ωB97M-V": -0.11}, "agreement": "The 5 functionals agree on the sign. They span 0.06 eV, or 67% of r²SCAN+rVV10's value.", "in_r²SCAN+rVV10": {"geometry": {"about": "A bond here is a distance within 0.4 Å of the sum of two covalent radii, or 0.3 Å with H.", "binding": "No atom of it is within bonding distance of the surface, and it has no ordinary hydrogen bond.", "pair_that_comes_nearest_to_a_bond_ang": {"adsorbate N to surface S": 3.61}, "height_of_its_lowest_N_over_the_outermost_S_ang": 3.24, "its_most_changed_bonds_free_and_adsorbed_ang": {"N–N": [[1.092, 1.093]]}, "largest_move_in_the_slab_but_for_H_ang": {"S": 0.0}, "shortest_distance_to_its_periodic_images_ang": 11.74}, "parts_of_the_energy_eV": {"straining_the_slab": 0.0, "straining_the_adsorbate": 0.0, "joining_the_two_in_those_shapes": -0.09}, "rVV10's_term_within_the_whole_eV": -0.08, "bader_charges_e": {"net_on_the_adsorbate's_atoms": -0.01}, "dipole_of_the_free_adsorbate_debye": 0.0, "shift_of_the_vacuum_level_on_adsorption_eV": -0.01, "vibrations": {"about": "Harmonic and unscaled. The slab is fixed. Modes against the surface are rough, and those under 100 cm⁻¹ aren't listed.", "free_per_cm": [2430], "adsorbed_per_cm": [2423], "change_of_zero_point_energy_on_adsorption_eV": 0.01}, "structure": {"about": "In Å, from the slab's nearest atom, with z along the outward normal.", "cell_ang": [[12.682, 0.0, 0.0], [-6.341, 10.983, 0.0], [0.0, 0.0, 20.0]], "adsorbate": ["N 0.70 -1.42 3.24", "N -0.25 -1.94 3.39"], "nearest_atoms_of_the_slab": ["S 0.00 0.00 0.00", "S 1.59 -2.75 0.00", "S -1.58 -2.75 0.00", "S 3.17 0.00 0.00", "W 0.00 -1.83 -1.56", "S -3.17 0.00 0.00", "S 0.00 -5.49 0.00", "S 1.58 2.74 0.00", "S 4.76 -2.75 0.00", "W 1.59 0.91 -1.56"]}}, "orbital_levels_from_the_vacuum_eV": {"about": "A thin slab's edges differ from a thick crystal's, and may be those of either face. An empty level within 1.2 eV of the vacuum is left out.", "r²SCAN+rVV10": {"clean_slab_over_the_whole_zone": {"highest_filled": -5.95, "lowest_empty": -3.98}, "free_adsorbate": {"highest_filled": -10.7, "lowest_empty": -1.54}, "clean_slab_on_the_mesh": {"highest_filled": -6.01, "lowest_empty": -3.9}, "with_the_adsorbate_on_the_mesh": {"highest_filled": -6.0, "lowest_empty": -3.89, "shares_of_those_on_the_adsorbate": [0.0, 0.0]}}, "HSE06": {"clean_slab_over_the_whole_zone": {"highest_filled": -6.12, "lowest_empty": -3.79}, "free_adsorbate": {"highest_filled": -11.78}, "clean_slab_on_the_mesh": {"highest_filled": -6.19, "lowest_empty": -3.69}, "with_the_adsorbate_on_the_mesh": {"highest_filled": -6.18, "lowest_empty": -3.69, "shares_of_those_on_the_adsorbate": [0.0, 0.0]}}}, "runs_below": "They are those on the slab with its adsorbate, and any that ran out of memory. The references' had like inputs, and are left out with their warnings. The first steps were stopped after six on purpose, which the DFT code can call a failure.", "run_times": ["search for poses with the learned potential PET-MAD-S 1.6.0 and D3 (50 atoms): 427 s on 16 vCPUs (AMD EPYC).", "r²SCAN+rVV10 first steps from several poses in the DFT code, 3 runs (50 atoms): 144 to 487 s each on 8 vCPUs (AMD EPYC, Intel Xeon).", "r²SCAN+rVV10 relaxation (50 atoms): 97 s on 8 vCPUs (Intel Xeon).", "r²SCAN+rVV10 forces at displaced structures, for vibrations, in the DFT code (50 atoms): 504 s on 8 vCPUs (Intel Xeon).", "r²SCAN+rVV10 single point, 2 runs (50 atoms): 679 to 710 s each on 8 vCPUs (Intel Xeon).", "rev-vdW-DF2 and RPBE single points (50 atoms): 77 s on 8 vCPUs (Intel Xeon).", "HSE06 single point (50 atoms): 865 s on 8 vCPUs (Intel Xeon).", "ωB97M-V single point (50 atoms): 3,661 s on 8 vCPUs (Intel Xeon)."]}